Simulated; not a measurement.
{"formula": "TiW5", "space_group": "Cmmm", "property": "plasma frequency and Fermi velocity", "method": {"name": "r²SCAN", "program": "The DFT code and BoltzTraP2 26.3.1", "known_error": "In our tests on 28 metals, its plasma frequencies missed the measured ones by 13% in the median and were mostly too high, most of all in the magnets Fe and FeSn, at 1.7 and 2.6 times the measured."}, "notes": ["BoltzTraP2 interpolated the bands from 351 irreducible k-points. The sums over the Fermi surface are at 300 K, without spin–orbit coupling. The plasma frequency is Drude's, unscreened. All electrons are taken to have one mean free path λ, which isn't calculated. Correlations that make electrons heavier are left out."], "caution": "The crystal's structure or ground state is in some doubt; see the notes after the results.", "values": {"plasma_frequency_eV": 6.14, "rms_fermi_velocity_1e5_m_per_s": 6.75, "resistivity_times_mean_free_path_1e-16_ohm_m2": 9.66, "lowest_plasma_frequency_eV": 5.87, "highest_plasma_frequency_eV": 6.5, "resistivity_times_mean_free_path_along_best_axis_1e-16_ohm_m2": 8.75, "resistivity_times_mean_free_path_along_worst_axis_1e-16_ohm_m2": 10.2}, "structure": {"cell": {"a": 4.488, "b": 13.413, "c": 3.155}, "sites": [["Ti", "2a", 0, 0, 0], ["W", "2c", 0.5, 0, 0.5], ["W", "4i", 0, 0.3342, 0], ["W", "4j", 0, 0.1683, 0.5]], "relaxed_in": "r²SCAN", "starting_structure": "a calculated one from the Alexandria database"}, "ground_state": {"method": "r²SCAN", "program": "dft", "energy_above_hull_meV_per_atom": 34, "magnetic_order": "none"}, "notes_on_the_results": {"notes": ["The plasma frequency is 6.50 eV along c, 6.02 along a and 5.87 along b, with a root mean square of 6.14. On their own k-mesh, these sums have 0.50 states per eV and atom at the Fermi level.", "The resistivity times λ is 8.75 × 10⁻¹⁶ Ω m² along c, 10.1 along a and 10.2 along b, with a harmonic mean of 9.66.", "The remaining notes are on the crystal's structure and ground state.", "The crystal lies 34 meV per atom above another structure of this formula, one built by analogy with a form of TiTaW₄, in space group Cmmm too but with its atoms arranged differently."]}, "run_times": {"this_property": ["r²SCAN single point with band energies, 2 runs (6 atoms, 432 k-points): 15 s (bands at 149 k-points) and 23 s (bands at 320 k-points) on 4 vCPUs (AMD EPYC).", "r²SCAN single point with band energies (6 atoms, 432 k-points, bands at 351 k-points): 8 s on 16 vCPUs (AMD EPYC).", "BoltzTraP2, band interpolation and Boltzmann transport, 2 runs (6 atoms, 7 bands): 13 s (149 irreducible k-points) and 13 s (351 irreducible k-points) on 4 vCPUs (Intel Xeon).", "Together these used 6.4 vCPU-minutes."]}}